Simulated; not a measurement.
{"formula": "LaAlO3", "space_group": "Pm-3m", "property": "core-level binding energy in X-ray photoemission", "of": {"line": "Al 2p3/2"}, "method": {"name": "HSE06 without the valence electrons' spin–orbit coupling, with a core electron taken out of one atom in a supercell of 80 atoms, and the valence electrons relaxed (ΔSCF)", "program": "dft", "known_error": "In our tests without moments, this calculation in HSE06 missed 25 measured lines of B to Ti by 0.45 eV on average, mostly on the low side."}, "notes": ["The hole leaves the supercell charged. The DFT code adds 0.49 eV for its periodic images, with the electrons' permittivity of 4.5 that it gives in r²SCAN.", "Counted from the valence band's top, an energy tells as much of that top as of the atom's charge, and a spectrum that is counted from the Fermi level would lie higher.", "The energies are the calculation's own, with no measured line to set their scale. In the supercell, the DFT code's search for a lower state of the electrons was off. Satellites, vibrations and surfaces are left out.", "The remaining notes are on the crystal's structure and ground state.", "A measured crystal that otherwise matches it is reported with a distortion to a lower symmetry, which the calculated one lacks.", "The gap in r²SCAN is typically 20 to 30% too narrow, by our tests."], "structure": {"cell": {"a": 3.787}, "sites": [["La", "1a", 0, 0, 0], ["Al", "1b", 0.5, 0.5, 0.5], ["O", "3c", 0, 0.5, 0.5]], "relaxed_in": "r²SCAN", "starting_structure": "a calculated one from the Materials Project"}, "values": {"binding_energy_from_the_valence_band_top_eV": 70.86, "counted_from": "the valence band's top"}, "ground_state": {"method": "r²SCAN", "program": "dft", "energy_above_hull_meV_per_atom": 0, "magnetic_order": "none"}, "notes_on_the_results": {"notes": ["The same calculation in plain r²SCAN gives 73.16 eV. Part of that difference is the core's own, and alike in all of the element's crystals."]}, "run_times": {"this_property": ["HSE06 single point (5 atoms, 128 k-points): 6 s on 16 vCPUs (AMD EPYC).", "r²SCAN DFPT permittivity and Born charges with their ground state (5 atoms, 256 k-points, 256-point k-mesh for the density and further k-points of its own for the field's response): 4 s on 4 vCPUs (AMD EPYC).", "pydefect, image-charge correction: 2 s on 4 vCPUs (Intel Xeon).", "HSE06 ΔSCF core-level binding energy from a ground state and a spin-polarised core-hole run (80 atoms, 2×2×2 k-mesh): 16 min on 16 vCPUs (AMD EPYC).", "r²SCAN single point (5 atoms, 128 k-points): 3 s on 4 vCPUs (AMD EPYC).", "r²SCAN ΔSCF core-level binding energy from a ground state and a spin-polarised core-hole run (80 atoms, 2×2×2 k-mesh): 27 s on 16 vCPUs (AMD EPYC).", "Together these used 4.3 vCPU-hours."]}}